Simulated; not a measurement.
{"subject": "ZnTe with Cu on 3.12% of the Zn sites (5.6×10²⁰ cm⁻³)", "series": ["Dopants on 3.12% of the Zn sites of ZnTe (5.6×10²⁰ cm⁻³)", "Cu on Zn in ZnTe"], "host": {"name": "ZnTe", "space_group": "F-43m", "conventional_vectors_ang": {"a": [6.081, 0.0, 0.0], "b": [0.0, 6.081, 0.0], "c": [0.0, 0.0, 6.081]}, "about": "Its lattice was relaxed beforehand in our DFT code, with r²SCAN+rVV10.", "conduction_edge_at": "Γ", "valence_edge_at": "Γ"}, "cell": {"about": "One neutral dopant in a periodic cell with the undoped lattice, so the dopants form an ordered array, all of them substitutional, with no pairs, clusters or compensating defects. It doesn't show whether so much can be dissolved, or how much of it would be active in a real sample. In particular, one neutral dopant can't form a negative DX centre by taking another's electron.", "formula": "Zn31Te32Cu", "nearest_dopants_apart_ang": 12.2, "vectors_ang": [[12.163, 0.0, 0.0], [0.0, 12.163, 0.0], [0.0, 0.0, 12.163]]}, "structure": {"method": "r²SCAN in VASP 6.6.1 (our patched build), on a k-mesh of 3×3×3, through Γ, with our own optimiser. PBEsol first relaxed 6 starts with no symmetry in a cell of 64 atoms: the dopant on its site, with its neighbours moved out or in, with a bond broken in either of two ways, and shaken. r²SCAN then relaxed the lowest few there, each with the symmetry that it nearly had, and the best once more with no symmetry and a bond stretched. A form with less symmetry is taken only if it's lower by about 0.03 eV. In r²SCAN, a dopant whose valence differs from the replaced atom's began with a moment, and unless one is given lost it, or was lower without it. A hybrid's own relaxation, which wasn't run, might trap a carrier that this leaves free.", "site": "Zn site, beside 4 Te", "point_group": "-43m", "keeps_the_site's_symmetry": true, "dopant's_move_ang": 0.0, "bonds_ang": ["Te 2.564", "Te 2.564", "Te 2.564", "Te 2.564"], "the_replaced_atom's_bonds_ang": ["Te 2.633", "Te 2.633", "Te 2.633", "Te 2.633"], "atoms_near_the_dopant_ang": ["Cu 0.000 0.000 0.000", "Te 1.480 1.480 1.480", "Te 1.480 -1.480 -1.480", "Te -1.480 1.480 -1.480", "Te -1.480 -1.480 1.480"]}, "lattice_strain": {"method": "r²SCAN in VASP 6.6.1 (our patched build): the doped cell's stress, less the undoped cell's and corrected for the plane waves' cutoff and the forces left on its atoms, over the host's stiffness. This is the strain that would free the cell, to first order, averaged over the dopant's orientations. It includes the free carriers' own effect. The bands below are at the undoped lattice, and the gap's further change is the undoped host's under this strain, in r²SCAN.", "known_error": "Against measured lattices, for 17 dopants in Si, Ge, diamond, GaAs, GaSb and two oxides, the median error in the strain over the dopants' density was 0.25 Å³, or 9%, with every sign right, which passed our check. In those oxides, Nb's in SrTiO₃ was 1% too large, and Sn's in In₂O₃ 37% too small. It has no layered host.", "mean_linear_strain_percent": -0.165, "linear_strain_over_the_dopants'_density_ang3": -2.97, "gap's_further_change_eV": 0.025}, "bands": {"method": "Each method is a self-consistent run in VASP 6.6.1 (our patched build) on the structure above, with a Gaussian smearing of 0.08 eV and no spin–orbit coupling. Our own script unfolds its orbitals by projecting them on the host's Bloch states. A doped cell's band edge is where most of the weight of the host's edge state has gone, so the dopant's own states may lie in the gap beyond it. Where the dopant splits degenerate states, an edge or valley is the mean of those that fold onto one k-point of the cell. Changes are from the same cell with no dopant, and an edge's own shift is against the mean potential at the cores of the host's atoms beyond the dopant's neighbours. A share on an atom is that of the weight within all the atoms' spheres. Carriers count as free where over half of their orbital (or 35%, if that gives a whole number of them) lies on the host's few states nearest the edge, or nearly all on its nearest dozen, and the edge itself holds some. Two filled orbitals that share one such state evenly count as one. The plane waves reach 430 eV, with the PAW files Cu_GW, Te_GW and Zn_GW. The undoped host's Fermi surface for that many carriers comes from fine k-meshes of its primitive cell, in the same method, at 0 K, and gives the rigid bands' values. The unfolded band's shift and slope at 4 pairs of k-points then give the values with the dopant, and those with the same carriers in a uniform background in its place. Those points lie away from the array's Bragg planes, on HSE06's surface for the nearest of 0.5, 1, 2 or 3 carriers in the cell. An ordered array also slows an orbital just by mixing in the host's states that it folds nearby, as a random alloy wouldn't. So the slope is divided by that which the same mixture of up to 14 of the nearest would have in the rigid bands. The Fermi level and the edges keep the array's repulsion between those states, except among nearly level ones, whose mean is taken. The optical mass is ne²/ε₀ωp², with ωp unscreened, so a measured plasma edge lies lower by about √ε∞. It has no enhancement by phonons. None of these functionals has the carriers' dynamical screening, which narrows a real doped crystal's gap, and only the hybrid has part of their exchange. The absorption edge is the lowest vertical transition that the carriers don't block, whether or not it's allowed, with no excitons or band tails. The band that holds no carriers is taken to shift as its edge does. The array folds host states near the valence edge onto each other, and the dopant's self-consistent potential mixes them. The scattering potential is the root-mean-square matrix element between those that first become nearly level, about 0.21 eV from the edge and 0.52 Å⁻¹ apart, times the cell's volume. Where a second band is nearly level at the same wavevector, the mean includes the element with it too, which may be zero by symmetry. In the Born approximation the rate of scattering between them goes as its square. It isn't a mobility, and says nothing of scattering between other states. It's left out where the dopant mixes them strongly with further levels. Levels are from the doped cell's valence edge, and their ranges are over the k-points that were run. The dopant's own are the states with over a quarter of their weight on it, within the energies that were looked at.", "known_error": "The masses missed our check against measured plasma energies: for 10 pairs of host and dopant, HSE06's median error was 32%, and the meta-GGAs' 19 to 34%. In HSE06, Mo in In₂O₃ got no mass, and counts as a miss. P in Ge was within 1%, Sn in In₂O₃ about 10% too light, C in GaAs 45% too heavy, and Nb in SrTiO₃ 65% too light. Two labs' masses for Al in ZnO themselves differ by a factor of 1.8. The rise of the absorption edge, or of the Fermi level over the valence edge, missed our check: for 10 donors in oxides and GaN, HSE06's was always above the measured one, by a median of 0.24 eV, or 82%, and the meta-GGAs' by 0.23 to 0.29 eV. It had the right order in 39 of the 41 pairs of one lab's samples that differ by over 0.05 eV. The gap's narrowing by carriers missed our check: for Si in β-Ga₂O₃ and Zn in GaAs, HSE06 gave only about 12% of that inferred from measurements, and the meta-GGAs about 5%. In our tests on F in ZnO and Al in Si, a cutoff of 620 eV with finer grids moved the meta-GGAs' change of gap, Fermi level and mass by at most 1%. For Al in 54 atoms of Si, a finer k-mesh moved HSE06's by 3%, 1% and under 1%. The array's shape matters. For 147 dopants in two shapes of cell, scaled to one concentration, r²SCAN's change of gap differed by a median of 0.012 eV (28% of it), and for one in ten by over 0.04 eV, or more than its own size. Between two shapes of cell, for 120 donors and acceptors in r²SCAN, the dopant's effect on the Fermi level differed by a median of 0.006 eV (2% of its depth), and for one in ten by over 0.04 eV (9%). Its effect on the mass differed by under 4% of the mass for nine in ten. ", "r²SCAN, a meta-GGA": {"k_mesh": "5×5×5, through Γ", "spin": "It was started with a moment, and lost it.", "outcome": "Each dopant gives 1 free hole to the host's valence band, or 5.6×10²⁰ cm⁻³.", "undoped_gap_eV": 1.862, "gap_change_eV": -0.102, "conduction_edge": {"shift_eV": 0.04, "weight_kept_percent": 98, "on_the_dopant_percent": 0.5}, "valence_edge": {"shift_eV": 0.142, "weight_kept_percent": 87, "on_the_dopant_percent": 11.0, "split_between": [{"shift_eV": -0.495, "weight_percent": 11}, {"shift_eV": 0.142, "weight_percent": 87}]}, "next_valleys": [{"band": "conduction", "at": "L", "from_the_edge_when_undoped_eV": 0.355, "change_eV": 0.0}], "free_holes": {"with_the_dopant": {"fermi_level_below_the_valence_edge_eV": 0.134, "fermi_level_below_the_conduction_edge_eV": 1.894, "absorption_edge's_rise_eV": 0.154, "optical_mass_in_electron_masses": 0.556, "unscreened_plasma_energy_eV": 1.17}, "undoped_in_a_uniform_background": {"gap_change_eV": 0.01, "fermi_level_below_the_valence_edge_eV": 0.16, "absorption_edge's_rise_eV": 0.291, "optical_mass_in_electron_masses": 0.515, "unscreened_plasma_energy_eV": 1.22}, "undoped_with_rigid_bands": {"fermi_level_below_the_valence_edge_eV": 0.16, "absorption_edge's_rise_eV": 0.281, "optical_mass_in_electron_masses": 0.513, "unscreened_plasma_energy_eV": 1.22, "states_at_the_fermi_level_per_eV_cm3": 5.3e+21}, "rigid_bands'_change_with_spin_orbit_coupling": {"fermi_level's_depth_eV": 0.132, "optical_mass_percent": 14}}, "band_at_the_fermi_surface": {"slope_over_the_undoped_band's": 0.92, "at_each_pair_of_k_points": [0.94, 0.92, 0.92, 0.92], "with_only_the_seven_nearest_put_down_to_the_array": 0.87, "with_the_array's_own_slowing": 0.79, "weight_kept_percent": 74, "on_the_dopant_percent": 15.0, "mostly_in_its_shell": "d", "on_the_replaced_atom_when_undoped_percent": 0.5}, "scattering_potential_for_holes_eV_ang3": 110.0, "dopant's_own_levels": [{"shell": "d", "lies": "in the valence band", "mean_eV": -0.42, "range_eV": [-0.64, -0.22], "filled_percent": 100, "on_the_dopant_percent": 31}], "energies_looked_at_eV": [-1.1, 3.2], "notes": ["It may also have a state with a moment, as another method does. Their energies weren't compared."]}, "TASK, a meta-GGA made for band gaps": {"k_mesh": "5×5×5, through Γ", "spin": "It was started with a moment, and the array's moments are all parallel. An edge's level is the two spins' mean.", "outcome": "Each dopant gives 1 free hole to the host's valence band, or 5.6×10²⁰ cm⁻³.", "moment_bohr_magnetons": {"in_the_dopant's_sphere": 0.09, "in_its_neighbours'": 0.11}, "undoped_gap_eV": 2.639, "gap_change_eV": -0.131, "conduction_edge": {"shift_eV": 0.021, "weight_kept_percent": 98, "on_the_dopant_percent": 0.4, "minority_spin_over_majority_eV": 0.0}, "valence_edge": {"shift_eV": 0.152, "weight_kept_percent": 82, "on_the_dopant_percent": 14.0, "split_in_the_minority_spin_between": [{"shift_eV": -0.463, "weight_percent": 17}, {"shift_eV": 0.176, "weight_percent": 82}], "minority_spin_over_majority_eV": 0.048}, "next_valleys": [{"band": "conduction", "at": "L", "from_the_edge_when_undoped_eV": 0.259, "change_eV": 0.002}], "free_holes": {"with_the_dopant": {"fermi_level_below_the_valence_edge_eV": 0.128, "fermi_level_below_the_conduction_edge_eV": 2.637, "absorption_edge's_rise_eV": 0.082, "optical_mass_in_electron_masses": 0.576, "unscreened_plasma_energy_eV": 1.15}, "undoped_in_a_uniform_background": {"gap_change_eV": 0.012, "fermi_level_below_the_valence_edge_eV": 0.164, "absorption_edge's_rise_eV": 0.287, "optical_mass_in_electron_masses": 0.511, "unscreened_plasma_energy_eV": 1.22}, "undoped_with_rigid_bands": {"fermi_level_below_the_valence_edge_eV": 0.164, "absorption_edge's_rise_eV": 0.276, "optical_mass_in_electron_masses": 0.509, "unscreened_plasma_energy_eV": 1.23, "states_at_the_fermi_level_per_eV_cm3": 5.1e+21}}, "band_at_the_fermi_surface": {"slope_over_the_undoped_band's": 0.9, "at_each_pair_of_k_points": [0.92, 0.89, 0.89, 0.89], "with_only_the_seven_nearest_put_down_to_the_array": 0.84, "with_the_array's_own_slowing": 0.76, "weight_kept_percent": 71, "on_the_dopant_percent": 19.0, "mostly_in_its_shell": "d", "on_the_replaced_atom_when_undoped_percent": 0.5}, "scattering_potential_for_holes_eV_ang3": 130.0, "dopant's_own_levels": [{"shell": "d", "lies": "in the valence band", "spin": "majority", "mean_eV": -0.47, "range_eV": [-0.71, -0.26], "filled_percent": 100, "on_the_dopant_percent": 31}, {"shell": "d", "lies": "in the valence band", "spin": "minority", "mean_eV": -0.31, "range_eV": [-0.63, -0.17], "filled_percent": 97, "on_the_dopant_percent": 36}], "energies_looked_at_eV": [-1.2, 3.9], "notes": ["The mass with the dopant is rough, and may change much with the cell, since the band keeps only 66% of its weight at the sampled k-points."]}, "LAK, a meta-GGA made for gaps and bonding": {"k_mesh": "5×5×5, through Γ", "spin": "It was started with a moment, and lost it.", "outcome": "Each dopant gives 1 free hole to the host's valence band, or 5.6×10²⁰ cm⁻³.", "undoped_gap_eV": 2.136, "gap_change_eV": -0.115, "conduction_edge": {"shift_eV": 0.036, "weight_kept_percent": 98, "on_the_dopant_percent": 0.4}, "valence_edge": {"shift_eV": 0.151, "weight_kept_percent": 86, "on_the_dopant_percent": 12.0, "split_between": [{"shift_eV": -0.483, "weight_percent": 12}, {"shift_eV": 0.151, "weight_percent": 86}]}, "next_valleys": [{"band": "conduction", "at": "L", "from_the_edge_when_undoped_eV": 0.255, "change_eV": 0.002}], "free_holes": {"with_the_dopant": {"fermi_level_below_the_valence_edge_eV": 0.133, "fermi_level_below_the_conduction_edge_eV": 2.153, "absorption_edge's_rise_eV": 0.137, "optical_mass_in_electron_masses": 0.567, "unscreened_plasma_energy_eV": 1.16}, "undoped_in_a_uniform_background": {"gap_change_eV": 0.003, "fermi_level_below_the_valence_edge_eV": 0.161, "absorption_edge's_rise_eV": 0.283, "optical_mass_in_electron_masses": 0.521, "unscreened_plasma_energy_eV": 1.21}, "undoped_with_rigid_bands": {"fermi_level_below_the_valence_edge_eV": 0.161, "absorption_edge's_rise_eV": 0.281, "optical_mass_in_electron_masses": 0.519, "unscreened_plasma_energy_eV": 1.22, "states_at_the_fermi_level_per_eV_cm3": 5.3e+21}}, "band_at_the_fermi_surface": {"slope_over_the_undoped_band's": 0.91, "at_each_pair_of_k_points": [0.94, 0.91, 0.91, 0.91], "with_only_the_seven_nearest_put_down_to_the_array": 0.86, "with_the_array's_own_slowing": 0.78, "weight_kept_percent": 73, "on_the_dopant_percent": 17.0, "mostly_in_its_shell": "d", "on_the_replaced_atom_when_undoped_percent": 0.6}, "scattering_potential_for_holes_eV_ang3": 120.0, "dopant's_own_levels": [{"shell": "d", "lies": "in the valence band", "mean_eV": -0.38, "range_eV": [-0.65, -0.22], "filled_percent": 99, "on_the_dopant_percent": 30}], "energies_looked_at_eV": [-1.1, 3.3], "notes": ["It may also have a state with a moment, as another method does. Their energies weren't compared."]}, "no_result": {"HSE06": "It wasn't run in this cell."}}, "run_times": ["PBEsol relaxation of a doped cell in VASP, 6 runs (64 atoms): 323 to 572 s each on 16 vCPUs (AMD EPYC, Intel Xeon).", "r²SCAN relaxation of a doped cell in VASP, 3 runs (64 atoms): 1,611 to 7,455 s each on 32 vCPUs (AMD EPYC).", "r²SCAN bands of the doped cell in VASP, 2 runs (64 atoms): 1,075 to 3,564 s each on 32 vCPUs (AMD EPYC).", "r²SCAN stress of the doped cell in VASP (64 atoms): 4,463 s on 32 vCPUs (AMD EPYC).", "r²SCAN stress of the undoped cell in VASP (64 atoms): 1,825 s on 32 vCPUs (Intel Xeon).", "r²SCAN bands of the undoped cell in VASP (64 atoms): 1,326 s on 32 vCPUs (AMD EPYC).", "r²SCAN bands of the undoped cell with carriers in a uniform background in VASP (64 atoms): 1,155 s on 32 vCPUs (AMD EPYC).", "TASK bands of the doped cell in VASP (64 atoms): 17,451 s on 32 vCPUs (Intel Xeon).", "TASK bands of the undoped cell in VASP (64 atoms): 1,248 s on 32 vCPUs (AMD EPYC).", "TASK bands of the undoped cell with carriers in a uniform background in VASP (64 atoms): 1,363 s on 32 vCPUs (AMD EPYC).", "LAK bands of the doped cell in VASP (64 atoms): 2,855 s on 32 vCPUs (AMD EPYC).", "LAK bands of the undoped cell in VASP (64 atoms): 1,181 s on 32 vCPUs (AMD EPYC).", "LAK bands of the undoped cell with carriers in a uniform background in VASP (64 atoms): 1,666 s on 32 vCPUs (AMD EPYC)."]}